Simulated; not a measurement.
{"material": "amorphous Ti₀.₆Pr₀.₄O₁.₈ on GaN", "family": "amorphous insulators on GaN and silicon carbide", "design": {"channel": "GaN", "host": "Ti", "guest": "Pr", "share": 0.4, "nitrogen": 0}, "what": "one periodic stack of amorphous Ti₀.₆Pr₀.₄O₁.₈ and GaN(0001), with two interfaces", "formula": "Ga120Pr14Ti21H18N120O72", "method": "Quenched from the melt with the learned potential PET-MAD, and partly relaxed in r²SCAN (our DFT code) with the channel's inner planes held. The barriers use this stack's line-up, HSE06 edges for the channel, and dielectric-dependent PBE0 edges for the vibrating glass. The channel is two mirrored halves, whose backs are capped with hydrogen and face each other across a gap.", "check_against_measurements": {"summary": "Barriers for holes were compared with 18 photoemission values from three groups, mostly of simple oxides on GaN. A change of insulator within one group's values was 0.63 eV off, against 1.03 eV for predicting no change, but among the metal oxides alone it was hardly better than predicting no change. Barriers for electrons failed the same check (1.6 eV off, no better than no change), and oxynitrides, the interface's own dipole and the other properties are unchecked.", "properties": {"barrier for holes": {"bar": "missed, with an error in a change of 0.63 eV, where 0.5 was allowed and predicting no change gives 1.03", "least_change_taken_as_resolved": "0.65 eV"}}, "failed": {"barrier for electrons": "an error in a change of 1.63 eV, against a bar of 0.50 and 1.60 for predicting no change"}}, "known_limit": "Against 12 measured cases on GaN and SiC, ten of this method's conduction edges were within about 0.8 eV, as often high as low. MgO's was about 3 eV too low, and that of an oxide of Al and Ti 1.5 eV too high. So a change in the barrier for electrons between insulators was no better than predicting none. Where our DFT code holds a lanthanide's 4f shell in the core, it uses pslibrary's PAW files with an added f projector. That projector was set by agreement with VASP, so a repeat in VASP isn't wholly independent.", "caveats": ["The learned potential treated Pr as La. DFT has Pr with its 4f shell in the core, so the edges leave out any 4f levels.", "By our own rule, a cell is partly crystallised if its cations' strongest Bragg peak is over half a perfect crystal's. Glassy ones have 0.15 to 0.4 of it, and some lie between.", "The hybrid's gaps of these glasses can miss those of real films by about 2 eV either way. Silica's is 9.9 eV against a measured 8.9 (Afanas'ev and Stesmans, 2000), and MgO's barriers on GaN are 2.3 eV for holes and 0.1 for electrons, against a measured 1.2 and 2.8 (Supardan and colleagues, 2019)."], "against_photoemission": "This very pair wasn't compared. In the check's TiO₂ on GaN, the insulator's conduction edge over the channel's valence edge is 0.53 eV above one group's measured value, and the barrier for holes is 0.34 eV above one group's measured value. This design may miss by another amount.", "quench_ps": 13.8, "partly_crystallised": false, "strongest_bragg_peak_of_the_cations": 0.201, "barriers_ev": {"electrons": 0.909, "holes": 1.077}, "r2scan_gap_at_one_k_point_ev": 2.355, "largest_force_left_ev_angstrom": 0.125, "structure_from_learned_potential": {"lattice_angstrom": [[9.567, 5.524, 0.0], [-9.567, 5.524, 0.0], [0.0, 0.0, 45.512]], "sites_fractional": [["Ga", 0.9976, 0.4995, 0.6177], ["Ga", 0.1634, 0.8335, 0.6164], ["Ga", 0.9992, 0.0029, 0.6139], ["Ga", 0.163, 0.3338, 0.6161], ["Ga", 0.3335, 0.6758, 0.6194], ["Ga", 0.3311, 0.1688, 0.6155], ["Ga", 0.4959, 0.5014, 0.6145], ["Ga", 0.6683, 0.8324, 0.6195], ["Ga", 0.4989, 0.0024, 0.6167], ["Ga", 0.6637, 0.3339, 0.6156], ["Ga", 0.824, 0.6564, 0.6134], ["Ga", 0.8319, 0.1636, 0.6166], ["N", 0.1657, 0.668, 0.6031], ["N", 0.3303, 0.0007, 0.6024], ["N", 0.1665, 0.1696, 0.6013], ["N", 0.329, 0.5055, 0.6038], ["N", 0.5023, 0.8363, 0.6039], ["N", 0.4973, 0.3349, 0.6013], ["N", 0.6623, 0.6665, 0.6014], ["N", 0.8299, 0.9975, 0.602], ["N", 0.6663, 0.1671, 0.603], ["N", 0.8321, 0.4947, 0.6012], ["N", 0.9945, 0.8299, 0.6031], ["N", 0.9967, 0.3319, 0.6027], ["Ga", 0.1669, 0.6665, 0.5601], ["Ga", 0.3332, 0.0, 0.5595], ["Ga", 0.1672, 0.1676, 0.5588], ["Ga", 0.3324, 0.5014, 0.56], ["Ga", 0.5006, 0.8333, 0.5605], ["Ga", 0.4999, 0.3336, 0.5589], ["Ga", 0.6659, 0.6674, 0.559], ["Ga", 0.8318, 0.9991, 0.5594], ["Ga", 0.6668, 0.1666, 0.5597], ["Ga", 0.8336, 0.4987, 0.5589], ["Ga", 0.9998, 0.8328, 0.5594], ["Ga", 0.9993, 0.3332, 0.5598], ["N", 0.0, 0.5, 0.5454], ["N", 0.1667, 0.8333, 0.5454], ["N", 0.0, 0.0, 0.5454], ["N", 0.1667, 0.3333, 0.5454], ["N", 0.3333, 0.6667, 0.5454], ["N", 0.3333, 0.1667, 0.5454], ["N", 0.5, 0.5, 0.5454], ["N", 0.6667, 0.8333, 0.5454], ["N", 0.5, 0.0, 0.5454], ["N", 0.6667, 0.3333, 0.5454], ["N", 0.8333, 0.6667, 0.5454], ["N", 0.8333, 0.1667, 0.5454], ["Ga", 0.0, 0.5, 0.5024], ["Ga", 0.1667, 0.8333, 0.5024], ["Ga", 0.0, 0.0, 0.5024], ["Ga", 0.1667, 0.3333, 0.5024], ["Ga", 0.3333, 0.6667, 0.5024], ["Ga", 0.3333, 0.1667, 0.5024], ["Ga", 0.5, 0.5, 0.5024], ["Ga", 0.6667, 0.8333, 0.5024], ["Ga", 0.5, 0.0, 0.5024], ["Ga", 0.6667, 0.3333, 0.5024], ["Ga", 0.8333, 0.6667, 0.5024], ["Ga", 0.8333, 0.1667, 0.5024], ["N", 0.1667, 0.6667, 0.4883], ["N", 0.3333, 1.0, 0.4883], ["N", 0.1667, 0.1667, 0.4883], ["N", 0.3333, 0.5, 0.4883], ["N", 0.5, 0.8333, 0.4883], ["N", 0.5, 0.3333, 0.4883], ["N", 0.6667, 0.6667, 0.4883], ["N", 0.8333, 1.0, 0.4883], ["N", 0.6667, 0.1667, 0.4883], ["N", 0.8333, 0.5, 0.4883], ["N", 0.0, 0.8333, 0.4883], ["N", 1.0, 0.3333, 0.4883], ["Ga", 0.1667, 0.6667, 0.4453], ["Ga", 0.3333, 1.0, 0.4453], ["Ga", 0.1667, 0.1667, 0.4453], ["Ga", 0.3333, 0.5, 0.4453], ["Ga", 0.5, 0.8333, 0.4453], ["Ga", 0.5, 0.3333, 0.4453], ["Ga", 0.6667, 0.6667, 0.4453], ["Ga", 0.8333, 1.0, 0.4453], ["Ga", 0.6667, 0.1667, 0.4453], ["Ga", 0.8333, 0.5, 0.4453], ["Ga", 0.0, 0.8333, 0.4453], ["Ga", 1.0, 0.3333, 0.4453], ["N", 0.0, 0.5, 0.4312], ["N", 0.1667, 0.8333, 0.4312], ["N", 0.0, 0.0, 0.4312], ["N", 0.1667, 0.3333, 0.4312], ["N", 0.3333, 0.6667, 0.4312], ["N", 0.3333, 0.1667, 0.4312], ["N", 0.5, 0.5, 0.4312], ["N", 0.6667, 0.8333, 0.4312], ["N", 0.5, 0.0, 0.4312], ["N", 0.6667, 0.3333, 0.4312], ["N", 0.8333, 0.6667, 0.4312], ["N", 0.8333, 0.1667, 0.4312], ["Ga", 0.0, 0.5, 0.3882], ["Ga", 0.1667, 0.8333, 0.3882], ["Ga", 0.0, 0.0, 0.3882], ["Ga", 0.1667, 0.3333, 0.3882], ["Ga", 0.3333, 0.6667, 0.3882], ["Ga", 0.3333, 0.1667, 0.3882], ["Ga", 0.5, 0.5, 0.3882], ["Ga", 0.6667, 0.8333, 0.3882], ["Ga", 0.5, 0.0, 0.3882], ["Ga", 0.6667, 0.3333, 0.3882], ["Ga", 0.8333, 0.6667, 0.3882], ["Ga", 0.8333, 0.1667, 0.3882], ["N", 0.1667, 0.6667, 0.3742], ["N", 0.3333, 1.0, 0.3742], ["N", 0.1667, 0.1667, 0.3742], ["N", 0.3333, 0.5, 0.3742], ["N", 0.5, 0.8333, 0.3742], ["N", 0.5, 0.3333, 0.3742], ["N", 0.6667, 0.6667, 0.3742], ["N", 0.8333, 1.0, 0.3742], ["N", 0.6667, 0.1667, 0.3742], ["N", 0.8333, 0.5, 0.3742], ["N", 0.0, 0.8333, 0.3742], ["N", 1.0, 0.3333, 0.3742], ["H", 0.3333, 1.0, 0.3517], ["H", 0.1667, 0.1667, 0.3517], ["H", 0.3333, 0.5, 0.3517], ["H", 0.5, 0.8333, 0.3517], ["H", 0.6667, 0.6667, 0.3517], ["H", 0.6667, 0.1667, 0.3517], ["H", 0.8333, 0.5, 0.3517], ["H", 0.0, 0.8333, 0.3517], ["H", 1.0, 0.3333, 0.3517], ["Ga", 0.9992, 0.4983, 0.0016], ["Ga", 0.1663, 0.8364, 0.998], ["Ga", 0.9988, 0.9979, 0.0006], ["Ga", 0.1673, 0.3295, 0.0008], ["Ga", 0.3287, 0.6638, 0.0025], ["Ga", 0.3389, 0.1671, 0.9991], ["Ga", 0.4964, 0.4984, 0.0012], ["Ga", 0.6626, 0.8328, 0.0011], ["Ga", 0.4988, 0.9957, 0.9997], ["Ga", 0.6661, 0.3299, 0.9987], ["Ga", 0.8295, 0.6642, 0.0004], ["Ga", 0.8366, 0.167, 0.0003], ["N", 0.1637, 0.6686, 0.014], ["N", 0.3344, 0.9981, 0.0136], ["N", 0.1675, 0.1628, 0.0135], ["N", 0.3296, 0.4977, 0.015], ["N", 0.4973, 0.8301, 0.0149], ["N", 0.5026, 0.3339, 0.0141], ["N", 0.6638, 0.6663, 0.0144], ["N", 0.8322, 0.9986, 0.0141], ["N", 0.6667, 0.1638, 0.0133], ["N", 0.8312, 0.4983, 0.0134], ["N", 0.9977, 0.8306, 0.0138], ["N", 0.0019, 0.3326, 0.0148], ["Ga", 0.1661, 0.6677, 0.0571], ["Ga", 0.3334, 0.9996, 0.0566], ["Ga", 0.1672, 0.1661, 0.0568], ["Ga", 0.3329, 0.4995, 0.0576], ["Ga", 0.5001, 0.8335, 0.0576], ["Ga", 0.5005, 0.333, 0.0569], ["Ga", 0.6664, 0.6666, 0.0573], ["Ga", 0.8335, 0.0, 0.0572], ["Ga", 0.6666, 0.1664, 0.0566], ["Ga", 0.8325, 0.4995, 0.0569], ["Ga", 0.0002, 0.8329, 0.0568], ["Ga", 0.0005, 0.3331, 0.0575], ["N", 0.0, 0.5, 0.0711], ["N", 0.1667, 0.8333, 0.0711], ["N", 0.0, 0.0, 0.0711], ["N", 0.1667, 0.3333, 0.0711], ["N", 0.3333, 0.6667, 0.0711], ["N", 0.3333, 0.1667, 0.0711], ["N", 0.5, 0.5, 0.0711], ["N", 0.6667, 0.8333, 0.0711], ["N", 0.5, 0.0, 0.0711], ["N", 0.6667, 0.3333, 0.0711], ["N", 0.8333, 0.6667, 0.0711], ["N", 0.8333, 0.1667, 0.0711], ["Ga", 0.0, 0.5, 0.1141], ["Ga", 0.1667, 0.8333, 0.1141], ["Ga", 0.0, 0.0, 0.1141], ["Ga", 0.1667, 0.3333, 0.1141], ["Ga", 0.3333, 0.6667, 0.1141], ["Ga", 0.3333, 0.1667, 0.1141], ["Ga", 0.5, 0.5, 0.1141], ["Ga", 0.6667, 0.8333, 0.1141], ["Ga", 0.5, 0.0, 0.1141], ["Ga", 0.6667, 0.3333, 0.1141], ["Ga", 0.8333, 0.6667, 0.1141], ["Ga", 0.8333, 0.1667, 0.1141], ["N", 0.1667, 0.6667, 0.1282], ["N", 0.3333, 1.0, 0.1282], ["N", 0.1667, 0.1667, 0.1282], ["N", 0.3333, 0.5, 0.1282], ["N", 0.5, 0.8333, 0.1282], ["N", 0.5, 0.3333, 0.1282], ["N", 0.6667, 0.6667, 0.1282], ["N", 0.8333, 1.0, 0.1282], ["N", 0.6667, 0.1667, 0.1282], ["N", 0.8333, 0.5, 0.1282], ["N", 0.0, 0.8333, 0.1282], ["N", 1.0, 0.3333, 0.1282], ["Ga", 0.1667, 0.6667, 0.1712], ["Ga", 0.3333, 1.0, 0.1712], ["Ga", 0.1667, 0.1667, 0.1712], ["Ga", 0.3333, 0.5, 0.1712], ["Ga", 0.5, 0.8333, 0.1712], ["Ga", 0.5, 0.3333, 0.1712], ["Ga", 0.6667, 0.6667, 0.1712], ["Ga", 0.8333, 1.0, 0.1712], ["Ga", 0.6667, 0.1667, 0.1712], ["Ga", 0.8333, 0.5, 0.1712], ["Ga", 0.0, 0.8333, 0.1712], ["Ga", 1.0, 0.3333, 0.1712], ["N", 0.0, 0.5, 0.1853], ["N", 0.1667, 0.8333, 0.1853], ["N", 0.0, 0.0, 0.1853], ["N", 0.1667, 0.3333, 0.1853], ["N", 0.3333, 0.6667, 0.1853], ["N", 0.3333, 0.1667, 0.1853], ["N", 0.5, 0.5, 0.1853], ["N", 0.6667, 0.8333, 0.1853], ["N", 0.5, 0.0, 0.1853], ["N", 0.6667, 0.3333, 0.1853], ["N", 0.8333, 0.6667, 0.1853], ["N", 0.8333, 0.1667, 0.1853], ["Ga", 0.0, 0.5, 0.2283], ["Ga", 0.1667, 0.8333, 0.2283], ["Ga", 0.0, 0.0, 0.2283], ["Ga", 0.1667, 0.3333, 0.2283], ["Ga", 0.3333, 0.6667, 0.2283], ["Ga", 0.3333, 0.1667, 0.2283], ["Ga", 0.5, 0.5, 0.2283], ["Ga", 0.6667, 0.8333, 0.2283], ["Ga", 0.5, 0.0, 0.2283], ["Ga", 0.6667, 0.3333, 0.2283], ["Ga", 0.8333, 0.6667, 0.2283], ["Ga", 0.8333, 0.1667, 0.2283], ["N", 0.1667, 0.6667, 0.2423], ["N", 0.3333, 1.0, 0.2423], ["N", 0.1667, 0.1667, 0.2423], ["N", 0.3333, 0.5, 0.2423], ["N", 0.5, 0.8333, 0.2423], ["N", 0.5, 0.3333, 0.2423], ["N", 0.6667, 0.6667, 0.2423], ["N", 0.8333, 1.0, 0.2423], ["N", 0.6667, 0.1667, 0.2423], ["N", 0.8333, 0.5, 0.2423], ["N", 0.0, 0.8333, 0.2423], ["N", 1.0, 0.3333, 0.2423], ["H", 0.3333, 1.0, 0.2647], ["H", 0.1667, 0.1667, 0.2647], ["H", 0.3333, 0.5, 0.2647], ["H", 0.5, 0.8333, 0.2647], ["H", 0.6667, 0.6667, 0.2647], ["H", 0.6667, 0.1667, 0.2647], ["H", 0.8333, 0.5, 0.2647], ["H", 0.0, 0.8333, 0.2647], ["H", 1.0, 0.3333, 0.2647], ["O", 0.6813, 0.6226, 0.7032], ["O", 0.4726, 0.49, 0.9613], ["O", 0.6474, 0.2201, 0.7046], ["Ti", 0.4785, 0.1794, 0.6799], ["O", 0.6635, 0.8403, 0.9587], ["O", 0.9657, 0.4932, 0.8038], ["O", 0.5538, 0.918, 0.7793], ["O", 0.0075, 0.4892, 0.9607], ["O", 0.0044, 0.5008, 0.6573], ["O", 0.5146, 0.9692, 0.9594], ["Ti", 0.2537, 0.1394, 0.8516], ["Ti", 0.3121, 0.8636, 0.6786], ["O", 0.1644, 0.8415, 0.658], ["O", 0.1696, 0.2084, 0.7054], ["Ti", 0.4759, 0.7247, 0.7862], ["O", 0.3183, 0.0766, 0.8797], ["Pr", 0.5834, 0.5216, 0.8231], ["Pr", 0.5331, 0.7263, 0.6982], ["O", 0.3378, 0.1886, 0.6562], ["O", 0.1076, 0.3767, 0.8328], ["O", 0.6178, 0.75, 0.8097], ["O", 0.4851, 0.4955, 0.6562], ["Pr", 0.2844, 0.8568, 0.8555], ["O", 0.3593, 0.3526, 0.9115], ["Ti", 0.3092, 0.331, 0.6816], ["Ti", 0.4638, 0.7993, 0.9389], ["O", 0.6002, 0.2654, 0.8969], ["O", 0.9275, 0.241, 0.7075], ["O", 0.3284, 0.4799, 0.704], ["Ti", 0.0164, 0.3509, 0.9404], ["O", 0.6806, 0.6253, 0.8702], ["O", 0.226, 0.0128, 0.8228], ["Ti", 0.8962, 0.718, 0.8813], ["O", 0.1681, 0.3251, 0.9594], ["O", 0.8072, 0.2416, 0.7649], ["Ti", 0.1309, 0.7658, 0.7436], ["O", 0.0573, 0.7833, 0.7814], ["O", 0.1429, 0.1228, 0.768], ["Ti", 0.9978, 0.19, 0.8379], ["O", 0.3751, 0.0275, 0.7037], ["Pr", 0.6157, 0.4502, 0.9273], ["O", 0.6205, 0.8739, 0.873], ["Ti", 0.5453, 0.2285, 0.8585], ["O", 0.4176, 0.5807, 0.8581], ["Ti", 0.569, 0.7005, 0.881], ["O", 0.8723, 0.5682, 0.9003], ["Pr", 0.1148, 0.5005, 0.6952], ["O", 0.8491, 0.1843, 0.8543], ["O", 0.6515, 0.9861, 0.7151], ["Ti", 0.817, 0.8304, 0.9447], ["O", 0.013, 0.0197, 0.6544], ["O", 0.4113, 0.2023, 0.7748], ["Pr", 0.6794, 0.1527, 0.928], ["O", 0.3528, 0.1649, 0.9595], ["O", 0.3444, 0.7302, 0.8161], ["Ti", 0.0021, 0.138, 0.6811], ["O", 0.8019, 0.6689, 0.9593], ["O", 0.6708, 0.3218, 0.958], ["O", 0.8354, 0.1379, 0.6572], ["O", 0.7865, 0.6078, 0.6528], ["Ti", 0.746, 0.1392, 0.6928], ["Pr", 0.1251, 0.6769, 0.9254], ["Pr", 0.928, 0.1019, 0.7539], ["O", 0.3624, 0.5096, 0.8011], ["O", 0.8659, 0.1892, 0.9599], ["O", 0.5148, 0.0593, 0.8453], ["O", 0.4634, 0.6457, 0.7507], ["O", 0.908, 0.9951, 0.7064], ["O", 0.9026, 0.3187, 0.9092], ["Pr", 0.6696, 0.9839, 0.8267], ["O", 0.0423, 0.8199, 0.722], ["Pr", 0.1954, 0.0576, 0.928], ["O", 0.0204, 0.5568, 0.7423], ["Pr", 0.3189, 0.3839, 0.7555], ["O", 0.7592, 0.5796, 0.7899], ["O", 0.0922, 0.3538, 0.7609], ["Ti", 0.6296, 0.4904, 0.6755], ["O", 0.3704, 0.8261, 0.9099], ["O", 0.3261, 0.6708, 0.9611], ["O", 0.9787, 0.9778, 0.9591], ["O", 0.2519, 0.7493, 0.7122], ["Pr", 0.9248, 0.4298, 0.8604], ["Pr", 0.5333, 0.082, 0.7492], ["O", 0.9336, 0.6809, 0.843], ["O", 0.2918, 0.9328, 0.7594], ["Ti", 0.2462, 0.0492, 0.7809], ["Ti", 0.9636, 0.4081, 0.7683], ["O", 0.9074, 0.0776, 0.8071], ["O", 0.4222, 0.2931, 0.8434], ["O", 0.6306, 0.3275, 0.6558], ["O", 0.4909, 0.6546, 0.918], ["O", 0.8273, 0.8201, 0.906], ["O", 0.6947, 0.3652, 0.8413], ["O", 0.1709, 0.6142, 0.8606], ["O", 0.1774, 0.4786, 0.9177], ["O", 0.0936, 0.1342, 0.863], ["Ti", 0.3256, 0.4587, 0.9339], ["Ti", 0.2731, 0.5574, 0.8349], ["O", 0.4739, 0.3322, 0.7001], ["O", 0.1583, 0.3205, 0.6573], ["O", 0.1594, 0.8472, 0.9577], ["O", 0.483, 0.0178, 0.6574], ["Ti", 0.9277, 0.6414, 0.8029], ["Pr", 0.9104, 0.8066, 0.6823], ["O", 0.3432, 0.7186, 0.6605], ["O", 0.6802, 0.8142, 0.659], ["O", 0.0826, 0.8282, 0.8922]]}, "structure_after_r2scan": {"lattice_angstrom": [[9.567, 5.524, 0.0], [-9.567, 5.524, 0.0], [0.0, 0.0, 45.512]], "sites_fractional": [["Ga", 0.999, 0.5002, 0.6183], ["Ga", 0.1639, 0.834, 0.6168], ["Ga", 0.9998, 0.0038, 0.6143], ["Ga", 0.1637, 0.3346, 0.6165], ["Ga", 0.3343, 0.6766, 0.6198], ["Ga", 0.332, 0.1698, 0.616], ["Ga", 0.4969, 0.5023, 0.615], ["Ga", 0.6699, 0.8335, 0.6197], ["Ga", 0.4991, 0.0032, 0.6168], ["Ga", 0.6647, 0.3351, 0.616], ["Ga", 0.8249, 0.6573, 0.6138], ["Ga", 0.8324, 0.1644, 0.6168], ["N", 0.167, 0.6692, 0.6033], ["N", 0.3305, 0.0016, 0.6026], ["N", 0.1673, 0.1705, 0.6017], ["N", 0.3298, 0.506, 0.604], ["N", 0.5031, 0.8372, 0.6041], ["N", 0.4981, 0.3357, 0.6015], ["N", 0.6631, 0.6669, 0.6015], ["N", 0.831, 0.999, 0.602], ["N", 0.6668, 0.1682, 0.6032], ["N", 0.8331, 0.4958, 0.6014], ["N", 0.9954, 0.831, 0.6033], ["N", 0.9975, 0.3324, 0.6029], ["Ga", 0.1671, 0.6667, 0.5603], ["Ga", 0.333, 0.0002, 0.5597], ["Ga", 0.1674, 0.1678, 0.5591], ["Ga", 0.3325, 0.5015, 0.5602], ["Ga", 0.5007, 0.8334, 0.5607], ["Ga", 0.4999, 0.3337, 0.5592], ["Ga", 0.6659, 0.6674, 0.5592], ["Ga", 0.8319, 0.9993, 0.5596], ["Ga", 0.6669, 0.1668, 0.5599], ["Ga", 0.8337, 0.4988, 0.5591], ["Ga", 0.9998, 0.8329, 0.5596], ["Ga", 0.9994, 0.3333, 0.56], ["N", 0.0, 0.5, 0.5454], ["N", 0.1667, 0.8333, 0.5454], ["N", 0.0, 0.0, 0.5454], ["N", 0.1667, 0.3333, 0.5454], ["N", 0.3333, 0.6667, 0.5454], ["N", 0.3333, 0.1667, 0.5454], ["N", 0.5, 0.5, 0.5454], ["N", 0.6667, 0.8333, 0.5454], ["N", 0.5, 0.0, 0.5454], ["N", 0.6667, 0.3333, 0.5454], ["N", 0.8333, 0.6667, 0.5454], ["N", 0.8333, 0.1667, 0.5454], ["Ga", 0.0, 0.5, 0.5024], ["Ga", 0.1667, 0.8333, 0.5024], ["Ga", 0.0, 0.0, 0.5024], ["Ga", 0.1667, 0.3333, 0.5024], ["Ga", 0.3333, 0.6667, 0.5024], ["Ga", 0.3333, 0.1667, 0.5024], ["Ga", 0.5, 0.5, 0.5024], ["Ga", 0.6667, 0.8333, 0.5024], ["Ga", 0.5, 0.0, 0.5024], ["Ga", 0.6667, 0.3333, 0.5024], ["Ga", 0.8333, 0.6667, 0.5024], ["Ga", 0.8333, 0.1667, 0.5024], ["N", 0.1667, 0.6667, 0.4883], ["N", 0.3333, 1.0, 0.4883], ["N", 0.1667, 0.1667, 0.4883], ["N", 0.3333, 0.5, 0.4883], ["N", 0.5, 0.8333, 0.4883], ["N", 0.5, 0.3333, 0.4883], ["N", 0.6667, 0.6667, 0.4883], ["N", 0.8333, 1.0, 0.4883], ["N", 0.6667, 0.1667, 0.4883], ["N", 0.8333, 0.5, 0.4883], ["N", 0.0, 0.8333, 0.4883], ["N", 1.0, 0.3333, 0.4883], ["Ga", 0.1667, 0.6667, 0.4453], ["Ga", 0.3333, 1.0, 0.4453], ["Ga", 0.1667, 0.1667, 0.4453], ["Ga", 0.3333, 0.5, 0.4453], ["Ga", 0.5, 0.8333, 0.4453], ["Ga", 0.5, 0.3333, 0.4453], ["Ga", 0.6667, 0.6667, 0.4453], ["Ga", 0.8333, 1.0, 0.4453], ["Ga", 0.6667, 0.1667, 0.4453], ["Ga", 0.8333, 0.5, 0.4453], ["Ga", 0.0, 0.8333, 0.4453], ["Ga", 1.0, 0.3333, 0.4453], ["N", 0.0, 0.5, 0.4312], ["N", 0.1667, 0.8333, 0.4312], ["N", 0.0, 0.0, 0.4312], ["N", 0.1667, 0.3333, 0.4312], ["N", 0.3333, 0.6667, 0.4312], ["N", 0.3333, 0.1667, 0.4312], ["N", 0.5, 0.5, 0.4312], ["N", 0.6667, 0.8333, 0.4312], ["N", 0.5, 0.0, 0.4312], ["N", 0.6667, 0.3333, 0.4312], ["N", 0.8333, 0.6667, 0.4312], ["N", 0.8333, 0.1667, 0.4312], ["Ga", 0.0, 0.5, 0.3882], ["Ga", 0.1667, 0.8333, 0.3882], ["Ga", 0.0, 0.0, 0.3882], ["Ga", 0.1667, 0.3333, 0.3882], ["Ga", 0.3333, 0.6667, 0.3882], ["Ga", 0.3333, 0.1667, 0.3882], ["Ga", 0.5, 0.5, 0.3882], ["Ga", 0.6667, 0.8333, 0.3882], ["Ga", 0.5, 0.0, 0.3882], ["Ga", 0.6667, 0.3333, 0.3882], ["Ga", 0.8333, 0.6667, 0.3882], ["Ga", 0.8333, 0.1667, 0.3882], ["N", 0.1667, 0.6667, 0.3742], ["N", 0.3333, 1.0, 0.3742], ["N", 0.1667, 0.1667, 0.3742], ["N", 0.3333, 0.5, 0.3742], ["N", 0.5, 0.8333, 0.3742], ["N", 0.5, 0.3333, 0.3742], ["N", 0.6667, 0.6667, 0.3742], ["N", 0.8333, 1.0, 0.3742], ["N", 0.6667, 0.1667, 0.3742], ["N", 0.8333, 0.5, 0.3742], ["N", 0.0, 0.8333, 0.3742], ["N", 1.0, 0.3333, 0.3742], ["H", 0.3333, 1.0, 0.3517], ["H", 0.1667, 0.1667, 0.3517], ["H", 0.3333, 0.5, 0.3517], ["H", 0.5, 0.8333, 0.3517], ["H", 0.6667, 0.6667, 0.3517], ["H", 0.6667, 0.1667, 0.3517], ["H", 0.8333, 0.5, 0.3517], ["H", 0.0, 0.8333, 0.3517], ["H", 1.0, 0.3333, 0.3517], ["Ga", 0.0015, 0.4988, 0.0007], ["Ga", 0.1676, 0.8348, 0.9973], ["Ga", 0.0021, 0.9995, 0.0009], ["Ga", 0.1692, 0.3302, 0.0004], ["Ga", 0.3311, 0.6652, 0.0019], ["Ga", 0.3396, 0.1665, 0.9984], ["Ga", 0.4985, 0.4987, 0.001], ["Ga", 0.6654, 0.8337, 0.0005], ["Ga", 0.5013, 0.9969, 0.9992], ["Ga", 0.6672, 0.3322, 0.9985], ["Ga", 0.8315, 0.6651, 0.0001], ["Ga", 0.8389, 0.1681, 0.0001], ["N", 0.1657, 0.6684, 0.0138], ["N", 0.3356, 0.9971, 0.0133], ["N", 0.1698, 0.1643, 0.0138], ["N", 0.3317, 0.499, 0.0147], ["N", 0.5, 0.8313, 0.0145], ["N", 0.503, 0.3335, 0.0141], ["N", 0.666, 0.6673, 0.0143], ["N", 0.8343, 0.9994, 0.014], ["N", 0.6686, 0.1654, 0.013], ["N", 0.834, 0.4996, 0.0132], ["N", 0.0002, 0.8311, 0.0136], ["N", 0.0039, 0.3337, 0.0147], ["Ga", 0.1663, 0.6677, 0.0568], ["Ga", 0.3334, 0.9993, 0.0562], ["Ga", 0.1677, 0.1665, 0.0568], ["Ga", 0.333, 0.4997, 0.0573], ["Ga", 0.5003, 0.8336, 0.0573], ["Ga", 0.5003, 0.3328, 0.0567], ["Ga", 0.6666, 0.6668, 0.0571], ["Ga", 0.8335, 0.0001, 0.057], ["Ga", 0.6666, 0.1666, 0.0564], ["Ga", 0.833, 0.4998, 0.0566], ["Ga", 0.0005, 0.8328, 0.0566], ["Ga", 0.0008, 0.3334, 0.0572], ["N", 0.0, 0.5, 0.0711], ["N", 0.1667, 0.8333, 0.0711], ["N", 0.0, 0.0, 0.0711], ["N", 0.1667, 0.3333, 0.0711], ["N", 0.3333, 0.6667, 0.0711], ["N", 0.3333, 0.1667, 0.0711], ["N", 0.5, 0.5, 0.0711], ["N", 0.6667, 0.8333, 0.0711], ["N", 0.5, 0.0, 0.0711], ["N", 0.6667, 0.3333, 0.0711], ["N", 0.8333, 0.6667, 0.0711], ["N", 0.8333, 0.1667, 0.0711], ["Ga", 0.0, 0.5, 0.1141], ["Ga", 0.1667, 0.8333, 0.1141], ["Ga", 0.0, 0.0, 0.1141], ["Ga", 0.1667, 0.3333, 0.1141], ["Ga", 0.3333, 0.6667, 0.1141], ["Ga", 0.3333, 0.1667, 0.1141], ["Ga", 0.5, 0.5, 0.1141], ["Ga", 0.6667, 0.8333, 0.1141], ["Ga", 0.5, 0.0, 0.1141], ["Ga", 0.6667, 0.3333, 0.1141], ["Ga", 0.8333, 0.6667, 0.1141], ["Ga", 0.8333, 0.1667, 0.1141], ["N", 0.1667, 0.6667, 0.1282], ["N", 0.3333, 1.0, 0.1282], ["N", 0.1667, 0.1667, 0.1282], ["N", 0.3333, 0.5, 0.1282], ["N", 0.5, 0.8333, 0.1282], ["N", 0.5, 0.3333, 0.1282], ["N", 0.6667, 0.6667, 0.1282], ["N", 0.8333, 1.0, 0.1282], ["N", 0.6667, 0.1667, 0.1282], ["N", 0.8333, 0.5, 0.1282], ["N", 0.0, 0.8333, 0.1282], ["N", 1.0, 0.3333, 0.1282], ["Ga", 0.1667, 0.6667, 0.1712], ["Ga", 0.3333, 1.0, 0.1712], ["Ga", 0.1667, 0.1667, 0.1712], ["Ga", 0.3333, 0.5, 0.1712], ["Ga", 0.5, 0.8333, 0.1712], ["Ga", 0.5, 0.3333, 0.1712], ["Ga", 0.6667, 0.6667, 0.1712], ["Ga", 0.8333, 1.0, 0.1712], ["Ga", 0.6667, 0.1667, 0.1712], ["Ga", 0.8333, 0.5, 0.1712], ["Ga", 0.0, 0.8333, 0.1712], ["Ga", 1.0, 0.3333, 0.1712], ["N", 0.0, 0.5, 0.1853], ["N", 0.1667, 0.8333, 0.1853], ["N", 0.0, 0.0, 0.1853], ["N", 0.1667, 0.3333, 0.1853], ["N", 0.3333, 0.6667, 0.1853], ["N", 0.3333, 0.1667, 0.1853], ["N", 0.5, 0.5, 0.1853], ["N", 0.6667, 0.8333, 0.1853], ["N", 0.5, 0.0, 0.1853], ["N", 0.6667, 0.3333, 0.1853], ["N", 0.8333, 0.6667, 0.1853], ["N", 0.8333, 0.1667, 0.1853], ["Ga", 0.0, 0.5, 0.2283], ["Ga", 0.1667, 0.8333, 0.2283], ["Ga", 0.0, 0.0, 0.2283], ["Ga", 0.1667, 0.3333, 0.2283], ["Ga", 0.3333, 0.6667, 0.2283], ["Ga", 0.3333, 0.1667, 0.2283], ["Ga", 0.5, 0.5, 0.2283], ["Ga", 0.6667, 0.8333, 0.2283], ["Ga", 0.5, 0.0, 0.2283], ["Ga", 0.6667, 0.3333, 0.2283], ["Ga", 0.8333, 0.6667, 0.2283], ["Ga", 0.8333, 0.1667, 0.2283], ["N", 0.1667, 0.6667, 0.2423], ["N", 0.3333, 1.0, 0.2423], ["N", 0.1667, 0.1667, 0.2423], ["N", 0.3333, 0.5, 0.2423], ["N", 0.5, 0.8333, 0.2423], ["N", 0.5, 0.3333, 0.2423], ["N", 0.6667, 0.6667, 0.2423], ["N", 0.8333, 1.0, 0.2423], ["N", 0.6667, 0.1667, 0.2423], ["N", 0.8333, 0.5, 0.2423], ["N", 0.0, 0.8333, 0.2423], ["N", 1.0, 0.3333, 0.2423], ["H", 0.3333, 1.0, 0.2647], ["H", 0.1667, 0.1667, 0.2647], ["H", 0.3333, 0.5, 0.2647], ["H", 0.5, 0.8333, 0.2647], ["H", 0.6667, 0.6667, 0.2647], ["H", 0.6667, 0.1667, 0.2647], ["H", 0.8333, 0.5, 0.2647], ["H", 0.0, 0.8333, 0.2647], ["H", 1.0, 0.3333, 0.2647], ["O", 0.6822, 0.6277, 0.7035], ["O", 0.4787, 0.4905, 0.9613], ["O", 0.6501, 0.2229, 0.7047], ["Ti", 0.4808, 0.1818, 0.6802], ["O", 0.6701, 0.8427, 0.9583], ["O", 0.9586, 0.487, 0.8028], ["O", 0.559, 0.9237, 0.7809], ["O", 0.0145, 0.49, 0.9601], ["O", 0.0067, 0.5021, 0.6575], ["O", 0.5231, 0.9744, 0.9589], ["Ti", 0.2597, 0.1398, 0.8516], ["Ti", 0.3132, 0.8658, 0.679], ["O", 0.1645, 0.8427, 0.6583], ["O", 0.1698, 0.2119, 0.7062], ["Ti", 0.4849, 0.7299, 0.7869], ["O", 0.3193, 0.0764, 0.8806], ["Pr", 0.5874, 0.5261, 0.8254], ["Pr", 0.5322, 0.728, 0.6978], ["O", 0.3391, 0.1915, 0.6567], ["O", 0.1104, 0.382, 0.8305], ["O", 0.6243, 0.755, 0.8116], ["O", 0.4878, 0.4986, 0.6566], ["Pr", 0.295, 0.8624, 0.8557], ["O", 0.3765, 0.365, 0.9103], ["Ti", 0.3114, 0.3326, 0.6823], ["Ti", 0.4705, 0.8044, 0.9385], ["O", 0.6069, 0.2744, 0.8964], ["O", 0.9327, 0.2466, 0.7073], ["O", 0.3325, 0.4846, 0.7047], ["Ti", 0.0216, 0.3494, 0.9398], ["O", 0.6817, 0.6234, 0.8745], ["O", 0.2398, 0.0157, 0.8226], ["Ti", 0.9074, 0.7179, 0.8812], ["O", 0.1728, 0.3265, 0.9594], ["O", 0.8136, 0.2408, 0.7629], ["Ti", 0.132, 0.7677, 0.7435], ["O", 0.0529, 0.7708, 0.7806], ["O", 0.164, 0.1431, 0.7696], ["Ti", 0.0032, 0.1946, 0.8359], ["O", 0.3785, 0.0287, 0.7041], ["Pr", 0.623, 0.4617, 0.9254], ["O", 0.628, 0.8747, 0.8734], ["Ti", 0.5538, 0.2339, 0.8581], ["O", 0.4184, 0.5785, 0.858], ["Ti", 0.5657, 0.6986, 0.8811], ["O", 0.8844, 0.5676, 0.9001], ["Pr", 0.1215, 0.5036, 0.696], ["O", 0.8562, 0.189, 0.853], ["O", 0.644, 0.9824, 0.7136], ["Ti", 0.8262, 0.835, 0.9446], ["O", 0.0129, 0.0209, 0.6547], ["O", 0.4338, 0.2114, 0.7744], ["Pr", 0.6846, 0.1685, 0.9293], ["O", 0.3488, 0.1574, 0.9592], ["O", 0.3466, 0.7316, 0.816], ["Ti", 0.0037, 0.1415, 0.6814], ["O", 0.8044, 0.6715, 0.9591], ["O", 0.6741, 0.3316, 0.9581], ["O", 0.8358, 0.1401, 0.6574], ["O", 0.7897, 0.6119, 0.6533], ["Ti", 0.7484, 0.1414, 0.6932], ["Pr", 0.1334, 0.6667, 0.923], ["Pr", 0.9495, 0.1183, 0.7533], ["O", 0.375, 0.5149, 0.801], ["O", 0.8694, 0.1918, 0.96], ["O", 0.525, 0.0634, 0.846], ["O", 0.4755, 0.6571, 0.7508], ["O", 0.9075, 0.9996, 0.7071], ["O", 0.9099, 0.3207, 0.9084], ["Pr", 0.6775, 0.9863, 0.8271], ["O", 0.0453, 0.822, 0.7214], ["Pr", 0.1898, 0.0303, 0.9278], ["O", 0.0213, 0.5561, 0.7403], ["Pr", 0.3312, 0.3965, 0.7552], ["O", 0.7518, 0.5776, 0.7896], ["O", 0.1025, 0.3653, 0.7598], ["Ti", 0.633, 0.4948, 0.676], ["O", 0.3763, 0.8278, 0.9088], ["O", 0.3319, 0.6761, 0.9606], ["O", 0.9873, 0.9799, 0.9596], ["O", 0.2568, 0.7505, 0.7125], ["Pr", 0.9287, 0.4309, 0.8591], ["Pr", 0.5391, 0.0819, 0.7489], ["O", 0.9265, 0.6749, 0.8425], ["O", 0.2928, 0.9387, 0.7595], ["Ti", 0.2666, 0.0657, 0.7811], ["Ti", 0.9661, 0.4106, 0.7668], ["O", 0.9096, 0.0803, 0.8055], ["O", 0.4281, 0.2942, 0.8431], ["O", 0.6318, 0.3298, 0.6561], ["O", 0.4974, 0.6579, 0.9187], ["O", 0.8607, 0.8333, 0.9066], ["O", 0.7011, 0.3721, 0.8407], ["O", 0.1744, 0.6145, 0.861], ["O", 0.1844, 0.4773, 0.9173], ["O", 0.098, 0.1363, 0.8605], ["Ti", 0.3331, 0.4589, 0.934], ["Ti", 0.2754, 0.5603, 0.8346], ["O", 0.4756, 0.335, 0.7006], ["O", 0.1611, 0.323, 0.6578], ["O", 0.1585, 0.836, 0.9568], ["O", 0.4813, 0.02, 0.6572], ["Ti", 0.9199, 0.6344, 0.8022], ["Pr", 0.908, 0.8114, 0.6827], ["O", 0.3464, 0.7193, 0.6609], ["O", 0.6878, 0.8184, 0.6589], ["O", 0.0981, 0.8218, 0.89]]}, "definitions": "The barrier for holes is the channel's valence edge less the insulator's, and that for electrons is the insulator's conduction edge less the channel's. By our own rule, the glass's valence edge passes over one filled level for every 20 anions, which in oxides usually puts it 0.2 to 0.7 eV under the highest, and with nitrogen can put it further. Its conduction edge passes over up to as many empty levels that are spread over fewer than ten atoms.", "run_times": ["r²SCAN and HSE06 on the channel's crystal in our DFT code (4 atoms): 11 s on 16 vCPUs (Intel Xeon).", "melt, quench and vibrations of the glass with PET-MAD, 6 runs (98 atoms): 2,115 to 2,864 s each on 4 vCPUs (AMD EPYC).", "r²SCAN relaxation of the glass in our DFT code, 6 runs (98 atoms): 189 to 895 s each on 16 vCPUs (AMD EPYC).", "levels of the glass in our DFT code, once with HSE06 and twice with dielectric-dependent PBE0, 6 runs (98 atoms): 251 to 770 s each on 16 vCPUs (AMD EPYC, Intel Xeon).", "melt and quench of the insulator on the channel with PET-MAD, 10 runs (275 atoms): 1,199 to 3,864 s each on 16 vCPUs (AMD EPYC).", "r²SCAN relaxation of the stack in our DFT code, 10 runs (365 atoms): 576 to 1,372 s each on 16 vCPUs (AMD EPYC, Intel Xeon)."]}